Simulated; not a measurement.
{"formula": "Cu2Mg7O9", "space_group": "P-1", "property": "infrared spectrum", "method": {"name": "r²SCAN, from the harmonic vibrations at Γ and the Born charges, with those charges from Berry phases, and with the electronic permittivity in HSE06", "program": "dft", "known_error": "In our tests of r²SCAN on 200 measured infrared and Raman lines of 41 crystals, half of the frequencies were within 1.6% and nine in ten within 7%, soft ones worst, but no intensity was compared with a measurement; none of those tests was on a magnet."}, "notes": ["In our tests HSE06's electronic permittivity was 5% below the measured one in MnO, and 7 to 25% below PBEsol+U's in four oxides.", "By symmetry, the optical modes are 24Ag, seen in Raman spectra alone; and 27Au, seen in infrared spectra alone.", "Only a few kinds of bond are examined in naming a mode's motion, so it may also stretch others.", "The lines are at their harmonic, transverse frequencies. Stability away from Γ wasn't calculated. Intensities are areas, averaged over directions and for a mole of the formula as it's written. A relative one has the largest as 100, and is null where symmetry forbids the line. Only the main shares of the kinetic energy are given.", "The remaining notes are on the crystal's structure and ground state.", "r²SCAN can choose the wrong magnetic order, or give one to a crystal that really has none."], "caution": "The crystal's structure or ground state is in some doubt; see the notes after the results.", "values": {"infrared_active_lines": 27, "strongest_line_cm-1": 424, "its_intensity_km_per_mol": 1913, "total_intensity_km_per_mol": 11100, "highest_polar_longitudinal_frequency_cm-1": 722, "lines": [{"frequency_cm-1": 136, "symmetry": "Ag", "relative_intensity": null, "raman_active": true, "kinetic_energy": "Cu 97%"}, {"frequency_cm-1": 157, "symmetry": "Au", "relative_intensity": 3, "raman_active": false, "kinetic_energy": "Cu 64%, Mg 23%"}, {"frequency_cm-1": 174, "symmetry": "Au", "relative_intensity": 0, "raman_active": false, "kinetic_energy": "O 51%, Mg 43%"}, {"frequency_cm-1": 176, "symmetry": "Ag", "relative_intensity": null, "raman_active": true, "kinetic_energy": "Cu 58%, Mg 32%"}, {"frequency_cm-1": 192, "symmetry": "Ag", "relative_intensity": null, "raman_active": true, "kinetic_energy": "Cu 74%"}, {"frequency_cm-1": 196, "symmetry": "Au", "relative_intensity": 7, "raman_active": false, "kinetic_energy": "Mg 84%"}, {"frequency_cm-1": 212, "symmetry": "Ag", "relative_intensity": null, "raman_active": true, "kinetic_energy": "Mg 69%, O 17%"}, {"frequency_cm-1": 217, "symmetry": "Au", "relative_intensity": 0, "raman_active": false, "kinetic_energy": "Mg 67%, O 28%"}, {"frequency_cm-1": 226, "symmetry": "Au", "relative_intensity": 0, "raman_active": false, "kinetic_energy": "Mg 54%, Cu 27%, O 19%"}, {"frequency_cm-1": 234, "symmetry": "Au", "relative_intensity": 42, "raman_active": false, "kinetic_energy": "Mg 54%, O 39%"}, {"frequency_cm-1": 239, "symmetry": "Ag", "relative_intensity": null, "raman_active": true, "kinetic_energy": "Mg 92%"}, {"frequency_cm-1": 249, "symmetry": "Ag", "relative_intensity": null, "raman_active": true, "kinetic_energy": "Mg 82%, O 18%"}, {"frequency_cm-1": 249, "symmetry": "Au", "relative_intensity": 5, "raman_active": false, "kinetic_energy": "Cu 50%, Mg 33%, O 17%"}, {"frequency_cm-1": 268, "symmetry": "Au", "relative_intensity": 0, "raman_active": false, "kinetic_energy": "Mg 53%, O 39%"}, {"frequency_cm-1": 273, "symmetry": "Au", "relative_intensity": 18, "raman_active": false, "kinetic_energy": "O 50%, Mg 36%"}, {"frequency_cm-1": 278, "symmetry": "Ag", "relative_intensity": null, "raman_active": true, "kinetic_energy": "Mg 67%, O 23%"}, {"frequency_cm-1": 288, "symmetry": "Au", "relative_intensity": 36, "raman_active": false, "kinetic_energy": "O 56%, Mg 44%", "motion": "stretches Mg–O"}, {"frequency_cm-1": 302, "symmetry": "Ag", "relative_intensity": null, "raman_active": true, "kinetic_energy": "Mg 47%, O 43%"}, {"frequency_cm-1": 309, "symmetry": "Ag", "relative_intensity": null, "raman_active": true, "kinetic_energy": "O 77%, Mg 19%", "motion": "stretches Mg–O"}, {"frequency_cm-1": 317, "symmetry": "Au", "relative_intensity": 10, "raman_active": false, "kinetic_energy": "O 64%, Mg 35%", "motion": "stretches Mg–O"}, {"frequency_cm-1": 329, "symmetry": "Ag", "relative_intensity": null, "raman_active": true, "kinetic_energy": "O 68%, Mg 32%", "motion": "stretches Mg–O"}, {"frequency_cm-1": 341, "symmetry": "Au", "relative_intensity": 23, "raman_active": false, "kinetic_energy": "O 57%, Mg 41%"}, {"frequency_cm-1": 343, "symmetry": "Ag", "relative_intensity": null, "raman_active": true, "kinetic_energy": "Mg 66%, O 27%"}, {"frequency_cm-1": 353, "symmetry": "Ag", "relative_intensity": null, "raman_active": true, "kinetic_energy": "O 87%"}, {"frequency_cm-1": 362, "symmetry": "Ag", "relative_intensity": null, "raman_active": true, "kinetic_energy": "O 57%, Mg 37%"}, {"frequency_cm-1": 363, "symmetry": "Au", "relative_intensity": 11, "raman_active": false, "kinetic_energy": "O 68%, Mg 32%", "motion": "stretches Mg–O"}, {"frequency_cm-1": 372, "symmetry": "Au", "relative_intensity": 5, "raman_active": false, "kinetic_energy": "O 52%, Mg 45%"}, {"frequency_cm-1": 379, "symmetry": "Ag", "relative_intensity": null, "raman_active": true, "kinetic_energy": "O 59%, Mg 40%", "motion": "stretches Mg–O"}, {"frequency_cm-1": 386, "symmetry": "Ag", "relative_intensity": null, "raman_active": true, "kinetic_energy": "O 60%, Mg 38%"}, {"frequency_cm-1": 393, "symmetry": "Au", "relative_intensity": 43, "raman_active": false, "kinetic_energy": "Mg 60%, O 36%"}, {"frequency_cm-1": 405, "symmetry": "Au", "relative_intensity": 12, "raman_active": false, "kinetic_energy": "Mg 51%, O 48%"}, {"frequency_cm-1": 413, "symmetry": "Au", "relative_intensity": 78, "raman_active": false, "kinetic_energy": "O 51%, Mg 48%"}, {"frequency_cm-1": 420, "symmetry": "Ag", "relative_intensity": null, "raman_active": true, "kinetic_energy": "O 60%, Mg 37%", "motion": "stretches Mg–O"}, {"frequency_cm-1": 424, "symmetry": "Au", "relative_intensity": 100, "raman_active": false, "kinetic_energy": "O 76%", "motion": "stretches Cu–O and Mg–O"}, {"frequency_cm-1": 430, "symmetry": "Ag", "relative_intensity": null, "raman_active": true, "kinetic_energy": "Mg 54%, O 45%"}, {"frequency_cm-1": 438, "symmetry": "Au", "relative_intensity": 23, "raman_active": false, "kinetic_energy": "Mg 70%, O 29%"}, {"frequency_cm-1": 440, "symmetry": "Au", "relative_intensity": 17, "raman_active": false, "kinetic_energy": "O 58%, Mg 42%", "motion": "stretches Mg–O"}, {"frequency_cm-1": 449, "symmetry": "Ag", "relative_intensity": null, "raman_active": true, "kinetic_energy": "Mg 64%, O 36%", "motion": "stretches Mg–O"}, {"frequency_cm-1": 449, "symmetry": "Au", "relative_intensity": 64, "raman_active": false, "kinetic_energy": "O 64%, Mg 35%", "motion": "stretches Mg–O"}, {"frequency_cm-1": 468, "symmetry": "Au", "relative_intensity": 34, "raman_active": false, "kinetic_energy": "O 80%, Mg 20%", "motion": "stretches Mg–O"}, {"frequency_cm-1": 484, "symmetry": "Ag", "relative_intensity": null, "raman_active": true, "kinetic_energy": "O 81%, Mg 19%", "motion": "stretches Mg–O"}, {"frequency_cm-1": 495, "symmetry": "Ag", "relative_intensity": null, "raman_active": true, "kinetic_energy": "O 78%, Mg 22%", "motion": "stretches Mg–O"}, {"frequency_cm-1": 509, "symmetry": "Au", "relative_intensity": 31, "raman_active": false, "kinetic_energy": "O 77%, Mg 23%", "motion": "stretches Mg–O"}, {"frequency_cm-1": 540, "symmetry": "Au", "relative_intensity": 4, "raman_active": false, "kinetic_energy": "O 91%"}, {"frequency_cm-1": 553, "symmetry": "Ag", "relative_intensity": null, "raman_active": true, "kinetic_energy": "O 96%", "motion": "stretches Mg–O"}, {"frequency_cm-1": 560, "symmetry": "Au", "relative_intensity": 2, "raman_active": false, "kinetic_energy": "O 94%", "motion": "stretches Mg–O"}, {"frequency_cm-1": 561, "symmetry": "Ag", "relative_intensity": null, "raman_active": true, "kinetic_energy": "O 86%"}, {"frequency_cm-1": 579, "symmetry": "Au", "relative_intensity": 10, "raman_active": false, "kinetic_energy": "O 68%, Mg 31%", "motion": "stretches Mg–O"}, {"frequency_cm-1": 610, "symmetry": "Ag", "relative_intensity": null, "raman_active": true, "kinetic_energy": "O 75%, Mg 22%", "motion": "stretches Mg–O"}, {"frequency_cm-1": 622, "symmetry": "Ag", "relative_intensity": null, "raman_active": true, "kinetic_energy": "O 75%, Mg 21%", "motion": "stretches Mg–O"}, {"frequency_cm-1": 646, "symmetry": "Au", "relative_intensity": 0, "raman_active": false, "kinetic_energy": "O 64%, Mg 36%", "motion": "stretches Mg–O"}]}, "structure": {"cell": {"a": 3.015, "b": 7.309, "c": 7.769, "alpha": 90.78, "beta": 98.83, "gamma": 93.35}, "sites": [["Cu", "2i", 0.1089, 0.6661, 0.2222], ["Mg", "1a", 0, 0, 0], ["Mg", "2i", 0.2341, 0.3334, 0.4474], ["Mg", "2i", 0.337, 0.0022, 0.6701], ["Mg", "2i", 0.4321, 0.6674, 0.8875], ["O", "1c", 0, 0.5, 0], ["O", "2i", 0.122, 0.1654, 0.2243], ["O", "2i", 0.2166, 0.8338, 0.442], ["O", "2i", 0.2824, 0.5081, 0.6632], ["O", "2i", 0.4987, 0.838, 0.1052]], "relaxed_in": "r²SCAN", "starting_structure": "a calculated one from the Alexandria database"}, "ground_state": {"method": "r²SCAN", "program": "dft", "energy_above_hull_meV_per_atom": 47, "magnetic_order": "antiferromagnetic"}, "notes_on_the_results": {"notes": ["The Born charges, as means over directions and each element's atoms, are 1.80 for Cu, 2.08 for Mg and −2.02 for O. A line's dipole needn't follow from the mean Born charges, since their principal values run from 1.54 to 2.72 for Mg and from −2.93 to −1.35 for O.", "The remaining notes are on the crystal's structure and ground state.", "The crystal's relaxation began in space group C2/m with 18 atoms in the primitive cell, and didn't keep that symmetry.", "Against the structure on which the magnetic orders were first compared, the lowest one's relaxation strains the crystal by up to 4.7% and shifts atoms by up to 0.16 Å.", "Without a U, the gap in r²SCAN of a compound with moments on an open d shell can be several times too narrow."]}, "run_times": {"this_property": ["r²SCAN finite-difference Γ-point phonons with their ground state (18 atoms, 144 k-points, spin-polarised): 61 min on 16 vCPUs (AMD EPYC).", "r²SCAN single point with Berry-phase polarisation, 55 runs (18 atoms, 300 k-points, spin-polarised): 2.1 to 4.6 min each on 16 vCPUs (AMD EPYC), summing to 2.7 h.", "HSE06 single point (18 atoms, 48 k-points, spin-polarised): 71 s on 16 vCPUs (AMD EPYC).", "HSE06 DFPT permittivity and Born charges with their ground state (18 atoms, 48 k-points, spin-polarised): 18 min on 32 vCPUs (AMD EPYC).", "Together these used 70 vCPU-hours."]}}